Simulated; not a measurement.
{"material": "amorphous Si₈₀Al₂₀ oxide", "family": "silicate, aluminate and oxynitride glasses", "design": {"Al": 20, "Mg": 0, "Sr": 0, "La": 0, "Y": 0, "Sc": 0, "Ta": 0, "Ti": 0, "nitrogen": 0}, "nominal_atomic_percent": {"Si": 27.59, "Al": 6.9, "O": 65.52}, "method": "A learned potential (a NEP fitted to r²SCAN) cooled 16 melts of about 400 atoms from 4000 K at 7 K/ps in LAMMPS. Anions were kept from pairing in the melts, and any percentage of N in the name is of the anions. The densities and neighbours are the potential's, at 300 K, over the 16 that stayed amorphous. The mean coordination counts the anions around a cation, which lie within 2.4 Å of Al and 2.1 Å of Si. The neighbours are counted in the same way. The rest are means over small cells, which the potential quenched faster. r²SCAN in the DFT code relaxed the atoms without spin, in a cell whose volume the potential had set, and HSE06 was run on the result. A gap lies between a cell's highest filled and lowest empty levels at Γ, so tail and defect states count. The formation energy is from the elements' crystals and O₂ and N₂ molecules, with no correction. The quench is many orders of magnitude faster than any real melt's, and the glass has no hydrogen or pores, so a deposited film may be denser or lighter. This composition may crystallise or unmix when it is really melted.", "check_against_measurements": {"summary": "This method's density was compared with 56 measurements on bulk silicate, aluminate and oxynitride glasses, of which 23 were new after the potential's last refit. It was 4% low on average and 11% low at worst, in the only glass with Ta, and a change between two glasses was off by 3.7% (root mean square). Only one glass had Ti, and every one with nitrogen also had Mg, Sr, Sc, Y or La. The number density is the same quantity over the known mean mass, so it has the same errors. No deposited film was compared, and nor was any gap, formation energy or coordination number.", "properties": {"density": {"bar": "met", "least_change_taken_as_resolved": "8%"}, "number density": {"bar": "met", "least_change_taken_as_resolved": "8%"}}}, "density_g_per_cm3": {"mean": 2.248, "standard_error": 0.011}, "atoms_per_nm3": {"mean": 67.382, "standard_error": 0.33}, "mean_coordination": {"mean": 4.016, "standard_error": 0.003}, "formation_energy_ev_per_atom": {"mean": -2.929, "standard_error": 0.002}, "r2scan_gap_ev": {"mean": 4.977, "standard_error": 0.124}, "hse06_gap_ev": {"mean": 6.08, "standard_error": 0.126}, "each_glass_density_g_per_cm3": [2.267, 2.258, 2.217, 2.19, 2.186, 2.261, 2.224, 2.207, 2.24, 2.283, 2.186, 2.31, 2.241, 2.271, 2.322, 2.304], "neighbours": {"Al": {"O": {"number": 4.084, "distance_angstrom": 1.791}}, "Si": {"O": {"number": 3.999, "distance_angstrom": 1.626}}}, "small_cells": {"asked": 6, "relaxed": 6, "with_hse06": 6, "whose_relaxation_ended_early": 0, "with_crystalline_order": 0}, "run_times": ["a learned potential's quench at 7 K/ps in LAMMPS, 4 melts to a run, 4 runs (400 to 403 atoms): 3,027 to 3,171 s each on 4 vCPUs (Intel Xeon).", "a learned potential's quench of 6 small cells in LAMMPS (81 atoms): 223 s on 4 vCPUs (Intel Xeon).", "r²SCAN relaxation, 6 runs (79 to 81 atoms): 27 to 42 s each on 16 vCPUs (Intel Xeon).", "r²SCAN single point, 6 runs (79 to 81 atoms): 6 to 14 s each on 16 vCPUs (AMD EPYC, Intel Xeon).", "HSE06 single point, 6 runs (79 to 81 atoms): 13 to 36 s each on 16 vCPUs (AMD EPYC, Intel Xeon)."]}